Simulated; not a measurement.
{"formula": "Na2MnFe2(PO4)3", "space_group": "C2/c", "property": "orbital make-up of the electronic states", "method": {"name": "r²SCAN+U (U = 1.7 eV on Mn and 2.5 eV on Fe), with Löwdin's projections of the states", "program": "our DFT code", "known_error": "In our tests on eleven compounds of Cr to Ni, VASP's U, which acts on other orbitals than our DFT code's, gave the d states 1 to 9 points more of the valence edge, in one made the lowest empty state another band's, and moved the d states' centre up by up to 0.4 eV and the anion's p down by up to 0.6 in the five where those were compared, while another choice of orbitals often changes a share by 10 to 60% of itself."}, "notes": ["Our DFT code projects the states on free atoms' orbitals, made orthogonal by Löwdin's method, and our own script averages over energy, so counts and shares are approximate.", "A shell's centre is the mean energy of the middle 80% of its filled states, over all its element's atoms, and its marks are the means around their 10% and 90% points. Its count includes its share of the bonds, so a formally empty shell has one too.", "What a shell has below the lowest energy that is counted, as in the 2s bands of N, O and F, is left out, so its count can be short.", "Energies are from the valence-band top, and states are counted down to −12 eV. A shell may have gaps between its marks, so its centre is a mean and needn't be a level. Weight in a distant band can pull a mark far out, and the centre too.", "The U lowers the filled states of the shell that it acts on and raises the empty ones, so these figures depend on its size.", "The shares of the highest filled and the lowest empty state are means over any states that are degenerate with them. Those within 0.3 eV can differ, since a flatter band nearby can outweigh that state.", "The rest of the states lies in shells that aren't named, such as most elements' outer s, or in no orbital, as between the atoms. Most metals' empty p shells aren't projected on, so their neighbours' counts and shares take in part of that weight.", "The remaining notes are on the crystal's structure and ground state.", "In our tests on oxides, the gap in r²SCAN with a U missed measured ones by 0.5 eV on average, and was about as often too wide as too narrow.", "r²SCAN+U can choose the wrong magnetic order, or give one to a crystal that really has none."], "structure": {"cell": {"a": 11.897, "b": 12.506, "c": 6.535, "beta": 114.01}, "sites": [["Na", "4a", 0, 0, 0], ["Na", "4e", 0, 0.4817, 0.25], ["Mn", "4e", 0, 0.7698, 0.25], ["Fe", "8f", 0.221, 0.3374, 0.627], ["P", "4e", 0, 0.2123, 0.25], ["P", "8f", 0.2347, 0.3936, 0.1191], ["O", "8f", 0.0432, 0.2841, 0.4615], ["O", "8f", 0.1011, 0.1373, 0.2478], ["O", "8f", 0.1285, 0.096, 0.8299], ["O", "8f", 0.1636, 0.3359, 0.8921], ["O", "8f", 0.1706, 0.4978, 0.6059], ["O", "8f", 0.2223, 0.326, 0.3085]], "relaxed_in": "r²SCAN+U (U = 1.7 eV on Mn and 2.5 eV on Fe)", "starting_structure": "a calculated one from the Materials Cloud three-dimensional crystals database, as copied in the data set Massive Atomic Diversity"}, "values": {"filled_shells": {"Mn 3d": {"electrons_per_atom": 5.2, "centre_eV": -2.83, "lower_mark_eV": -5.4, "upper_mark_eV": -1.1}, "Fe 3d": {"electrons_per_atom": 5.9, "centre_eV": -5.52, "lower_mark_eV": -8.0, "upper_mark_eV": -1.5}, "P 3p": {"electrons_per_atom": 1.0, "centre_eV": -6.81, "lower_mark_eV": -8.2, "upper_mark_eV": -4.2}, "O 2p": {"electrons_per_atom": 5.1, "centre_eV": -4.58, "lower_mark_eV": -8.1, "upper_mark_eV": -2.2}}, "shares_within_0.3_eV_of_the_valence_band_top_percent": {"Fe 3d": 89, "O 2p": 9, "the rest": 1}, "shares_within_0.3_eV_of_the_conduction_band_bottom_percent": {"Fe 3d": 90, "O 2p": 9}, "shares_of_the_highest_filled_state_percent": {"Fe 3d": 86, "O 2p": 12, "the rest": 1}, "shares_of_the_lowest_empty_state_percent": {"Fe 3d": 92, "O 2p": 7, "the rest": 1}}, "ground_state": {"method": "r²SCAN+U", "program": "our DFT code", "energy_above_hull_meV_per_atom": 0, "magnetic_order": "antiferromagnetic"}, "run_times": {"this_property": ["Our DFT code, r²SCAN+U single point with density of states (80 atoms, 48 k-points, 245-point k-mesh for the density of states, spin-polarised): 30 min on 16 vCPUs (AMD EPYC)."]}}